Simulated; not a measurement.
{"formula": "Ag2AuF3", "space_group": "C2/m", "property": "band gap", "method": {"name": "HSE06, without phonons or spin–orbit coupling", "program": "dft", "known_error": "In our tests HSE06 left no gap in two magnets that are measured to have one of about 1 eV or more."}, "notes": ["The calculation keeps the crystal's symmetry, so it could miss a gap that needs orbitals or charges to order, or atoms to pair.", "The remaining notes are on the crystal's structure and ground state.", "Without a U, r²SCAN can turn an insulating oxide or halide with moments into a metal.", "r²SCAN can give a metal moments that are too large, or that the real one lacks, and can choose the wrong order."], "caution": "The crystal's structure or ground state is in some doubt; see the notes after the results.", "structure": {"cell": {"a": 13.009, "b": 3.242, "c": 9.466, "beta": 112.79}, "sites": [["Ag", "4i", 0.0162, 0, 0.3099], ["Ag", "4i", 0.3323, 0, 0.905], ["Au", "4i", 0.3909, 0, 0.4293], ["F", "4i", 0.1688, 0, 0.9031], ["F", "4i", 0.2157, 0, 0.3034], ["F", "4i", 0.4779, 0, 0.8565]], "relaxed_in": "r²SCAN", "starting_structure": "a calculated one from the Alexandria database"}, "values": {"band_gap_eV": 0.0, "sizes_of_the_largest_moments_within_atomic_spheres_μB": {"Ag": 0.45, "F": 0.13}}, "ground_state": {"method": "r²SCAN", "program": "dft", "energy_above_hull_meV_per_atom": 78, "band_gap_eV": 0.0, "band_gap_with_spin_orbit_eV": 0.0, "magnetic_order": "ferromagnetic", "kind_of_order_is_decided_in_this_method": false}, "notes_on_the_results": {"notes": ["Neither spin has a gap at the Fermi level in HSE06.", "The remaining notes are on the crystal's structure and ground state.", "The magnetic order is undecided, since the lowest states are too close to rank with confidence.", "Spin–orbit coupling takes the ground state's density of states at the Fermi level from 0.23 to 0.29 per eV per atom."]}, "run_times": {"this_property": ["HSE06 single point with band energies, 2 runs (12 atoms, 108 k-points, bands at 13 k-points, spin-polarised): 10 to 12 min each on 16 vCPUs (AMD EPYC).", "PBEsol+U single point, 2 runs (12 atoms, 24 k-points, spin-polarised): 8 to 9 s each on 4 vCPUs (AMD EPYC).", "PBEsol+U search for the lowest filling of the orbitals (12 atoms, 24 k-points, spin-polarised, light settings): 42 s on 4 vCPUs (AMD EPYC).", "Together these used 6.0 vCPU-hours."]}}